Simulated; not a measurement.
{"formula": "C7H4BrNO3", "space_group": "P2_1/c", "property": "Bader charges", "method": {"name": "r²SCAN+rVV10, with Bader's analysis of the density", "program": "our DFT code", "known_error": "In our tests on over 100 crystals, our DFT code's and VASP's mean charges of an element differed by 0.01 e in the median, and by about 0.3 e at most, in perchlorates, where our DFT code's match a calculation with all the electrons."}, "notes": ["Sites are numbered by element in the order of the structure's list, and are given only where an element's atoms differ by 0.05 e or more.", "A Bader charge is not an oxidation state: in a salt it's usually smaller, and in an alloy it also counts how the atoms share the space.", "Our own script averages the atoms' charges, and gives any maximum of the density on a bond between two like atoms of a non-metal or metalloid to those atoms.", "The remaining notes are on the crystal's structure and ground state.", "In a crystal of molecules, the gap in r²SCAN+rVV10 was typically 35 to 45% narrower than by G₀W₀ in our tests."], "values": {"mean_charges_e": {"C": 0.18, "H": 0.12, "O": -0.72, "N": 0.38, "Br": 0.03}, "charges_of_unlike_sites_e": {"C1": -0.03, "C2": 0.02, "C3": 1.03, "C4": 0.01, "C5": 0.02, "C6": -0.05, "C7": 0.27, "O1": -1.18, "O2": -0.48, "O3": -0.49}, "mean_basin_volumes_Å3": {"C": 9.9, "H": 5.6, "O": 16.6, "N": 7.3, "Br": 31.7}}, "structure": {"cell": {"a": 7.877, "b": 6.18, "c": 14.827, "beta": 91.62}, "sites": [["C", "4e", 0.1179, 0.2549, 0.4231], ["C", "4e", 0.1369, 0.2256, 0.3314], ["C", "4e", 0.1519, 0.1437, 0.5827], ["C", "4e", 0.1848, 0.1069, 0.4861], ["C", "4e", 0.2271, 0.0483, 0.3013], ["C", "4e", 0.2776, 0.571, 0.9562], ["C", "4e", 0.2994, 0.5946, 0.8636], ["H", "4e", 0.0482, 0.1071, 0.9476], ["H", "4e", 0.0817, 0.1611, 0.7832], ["H", "4e", 0.2101, 0.0276, 0.6305], ["H", "4e", 0.2448, 0.0209, 0.2301], ["O", "4e", 0.0655, 0.2073, 0.1089], ["O", "4e", 0.3469, 0.6425, 0.2572], ["O", "4e", 0.4665, 0.1817, 0.134], ["N", "4e", 0.3998, 0.7295, 0.3266], ["Br", "4e", 0.3523, 0.7145, 0.5388]], "relaxed_in": "r²SCAN+rVV10", "starting_structure": "a measured one from the Crystallography Open Database"}, "ground_state": {"method": "r²SCAN+rVV10", "program": "our DFT code", "energy_above_hull_meV_per_atom": 519, "magnetic_order": "none"}, "notes_on_the_results": {"notes": ["The remaining notes are on the crystal's structure and ground state.", "Its volume ends 7% smaller than in the measured structure from which it began. The calculation leaves out thermal and zero-point expansion."]}, "run_times": {"this_property": ["Our DFT code, r²SCAN+rVV10 single point with Bader charges (64 atoms, 60 k-points): 60 s on 16 vCPUs (Intel Xeon)."]}}